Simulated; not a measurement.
{"formula": "Zr3PN6", "space_group": "Cmc2_1", "property": "orbital make-up of the electronic states", "method": {"name": "r²SCAN, with Löwdin's projections of the states", "program": "our DFT code", "known_error": "In our tests on 61 crystals, our DFT code and VASP agreed within 0.05 eV on a centre and 1 point on a share nine times in ten, but another choice of orbitals often changes a share by 10 to 60% of itself, and typically moves a centre by 0.1 eV, or by 0.3 for an early metal's d and 0.7 for a metal's p."}, "notes": ["Our DFT code projects the states on free atoms' orbitals, made orthogonal by Löwdin's method, and our own script averages over energy, so counts and shares are approximate.", "A shell's centre is the mean energy of the middle 80% of its filled states, over all its element's atoms, and its marks are the means around their 10% and 90% points. Its count includes its share of the bonds, so a formally empty shell has one too.", "What a shell has below the lowest energy that is counted, as in the 2s bands of N, O and F, is left out, so its count can be short.", "Energies are from the Fermi level, and states are counted down to −12 eV. A shell may have gaps between its marks, so its centre is a mean and needn't be a level. Weight in a distant band can pull a mark far out, and the centre too.", "Densities of states are of both spins, and are converged to about 5%, except beside narrow peaks and in dips. Those at the Fermi level are averaged over about 0.1 eV, so beside a steep edge they take in its tail.", "The rest of the states lies in shells that aren't named, such as most elements' outer s, or in no orbital, as between the atoms. Most metals' empty p shells aren't projected on, so their neighbours' counts and shares take in part of that weight."], "values": {"filled_shells": {"Zr 4d": {"electrons_per_atom": 2.0, "centre_eV": -3.25, "lower_mark_eV": -5.7, "upper_mark_eV": -1.2}, "P 3p": {"electrons_per_atom": 1.1, "centre_eV": -5.2, "lower_mark_eV": -6.0, "upper_mark_eV": -2.9}, "N 2p": {"electrons_per_atom": 4.2, "centre_eV": -2.74, "lower_mark_eV": -5.6, "upper_mark_eV": -0.7}}, "states_at_the_fermi_level_per_eV_per_atom": 0.11, "mean_states_per_eV_per_atom_in_ranges_from_the_fermi_level": {"−1.5 to 0 eV": 0.52, "−0.3 to 0 eV": 0.21, "0 to 0.3 eV": 0.094, "0 to 1.5 eV": 0.067}, "shares_at_the_fermi_level_percent": {"N 2p": 84, "Zr 4d": 12, "the rest": 4}, "states_at_the_fermi_level_per_eV_per_atom_of_its_element": {"Zr 4d": 0.043, "P 3p": 0.003, "N 2p": 0.15}}, "structure": {"cell": {"a": 8.681, "b": 10.865, "c": 4.92}, "sites": [["Zr", "4a", 0, 0.1071, 0], ["Zr", "8b", 0.1873, 0.392, 0.048], ["P", "4a", 0, 0.3039, 0.5939], ["N", "4a", 0, 0.2897, 0.2663], ["N", "4a", 0, 0.4457, 0.7194], ["N", "8b", 0.1504, 0.2399, 0.7408], ["N", "8b", 0.1601, 0.0111, 0.2861]], "relaxed_in": "r²SCAN", "starting_structure": "a calculated one from the Alexandria database"}, "ground_state": {"method": "r²SCAN", "program": "our DFT code", "energy_above_hull_meV_per_atom": 72, "magnetic_order": "none"}, "notes_on_the_results": {"notes": ["Within 1.5 eV of the Fermi level the density of states, per eV and atom and averaged over about 0.1 eV, is highest (0.70) at −0.50 eV. Within 1.5 eV of the Fermi level it is lowest (0.000) at the upper end of that range."]}, "run_times": {"this_property": ["Our DFT code, r²SCAN single point with density of states (20 atoms, 252 k-points, 1,400-point k-mesh for the density of states): 75 s on 16 vCPUs (AMD EPYC)."]}}